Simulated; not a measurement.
{"formula": "BaAgPdF6", "space_group": "P1", "property": "lattice thermal conductivity", "of": {"temperature_K": 300}, "method": {"name": "the phonons' Boltzmann equation with three-phonon, four-phonon and isotope scattering but none by spins, and wave-like tunnelling between branches, on forces from r²SCAN", "program": "The DFT code, phono3py 4.13 and FourPhonon 1.3, with our own scripts for the force constants", "known_error": "In our tests near 300 K, some in PBEsol, crystals that were too anharmonic for this method or had imaginary modes came out at 0.3 to 4 times the measured value."}, "notes": ["The crystal is taken as perfectly ordered, and any mixing of its elements on one kind of site, as in a solid solution, would usually lower the conductivity, and greatly if their masses differ widely.", "The forces are those of the antiferromagnetic state that was calculated, at 0 K. Heat that the spins carry is left out, and so is their scattering of phonons. That scattering would lower the lattice's part, above all where the spins are disordered. In our test at 300 K, MnF₂, MnO and MnTe, and NiO and Fe₂O₃ with a U, came out at 0.7 to 1.4 times their measured conductivities, but Cr₂O₃ at 3.4 times.", "Wavevectors q are in the reciprocal axes of the conventional cell.", "The remaining notes are on the crystal's structure and ground state.", "r²SCAN can choose the wrong magnetic order, or give one to a crystal that really has none."], "caution": "Some of these results are doubtful; see the notes after them.", "structure": {"cell": {"a": 4.39, "b": 5.641, "c": 5.853, "alpha": 62.23, "beta": 89.82, "gamma": 90.1}, "sites": [["Ag", "1a", 0, 0, 0], ["Ba", "1a", 0.4363, 0.3428, 0.3136], ["Pd", "1a", 0.7182, 0.6737, 0.6563], ["F", "1a", 0.4748, 0.8888, 0.2895], ["F", "1a", 0.4758, 0.7973, 0.8618], ["F", "1a", 0.4789, 0.3432, 0.7719], ["F", "1a", 0.9472, 0.0093, 0.5568], ["F", "1a", 0.9498, 0.5609, 0.4343], ["F", "1a", 0.9467, 0.4179, 0.0245]], "relaxed_in": "r²SCAN", "starting_structure": "a calculated one from the Alexandria database"}, "values": {"conductivity_W_per_m_K": null}, "ground_state": {"method": "r²SCAN", "program": "dft", "energy_above_hull_meV_per_atom": 20, "magnetic_order": "antiferromagnetic"}, "notes_on_the_results": {"notes": ["The conductivity isn't settled, since at 300 K the calculated widths of its phonons are on average 15.7% of their frequencies, counting none as over 100%, and we trust this perturbation theory only up to 8%. Without four-phonon scattering, whose calculated rates are unsure once they are so high, the mean width would be 8.3%. The fitted force constants give no imaginary phonon.", "The solution itself came to 0.54 W/(m K), as a mean over directions. That and the figures below may be far off, and count as no values. In our tests, crystals that were too anharmonic mostly came out at 0.4 to 0.9 times their measured conductivities, but CuI at 4 times. The force constants were fitted to the forces in 142 randomly displaced supercells, with Born charges found by perturbation theory with PBEsol+U, on the crystal as relaxed in that, with a U of 3.5 eV on Pd.", "By direction, the solution came to 0.52 W/(m K) along a, 0.57 along b and 0.56 along c, and its principal values are 0.49, 0.55 and 0.58. The lowest lies 41° from a.", "The heat capacity is 2.60 MJ/(m³ K). In displacements as large as classical thermal motion's, the cubic forces are 22% of the harmonic ones. The strongest bonds set that figure, which says little of a loosely held atom. Over all the modes, most of which carry little heat, the phonons' widths are on average 15.7% of their frequencies, and would be 8.3% without four-phonon scattering. Four-phonon collisions make 35% of the scattering of those that carry the heat.", "Half of the heat is carried by phonons below 92 cm⁻¹, and nine tenths below 484, in a spectrum that reaches 554 and whose widest gap runs from 399 to 475. Half is carried by free paths of over 0.46 nm, in modes that hold 5.8% of the heat capacity. Half is carried by phonons that are faster than 1.2 km/s, and half by those that live longer than 0.45 ps. These medians follow whichever modes still carry the heat, so more scattering can raise them.", "By frequency, in steps of 100 cm⁻¹ from zero, the shares of the heat are 52, 14, 12, 12, 1 and 9%. By branch, counted from the lowest at each wavevector, the first 6 carry 12, 22, 6, 5, 3 and 2%, and the other 21 together 50%.", "These are the 8 modes with the largest shares of the heat on this mesh of 1,053 wavevectors, each with its number of equivalent wavevectors, its frequency, speed and lifetime, and their joint share: branch 2 at q = (0, 1/9, 0), ×2, 14 cm⁻¹, 1.9 km/s, 10 ps, 2.2%; branch 1 at q = (1/13, 0, 0), ×2, 10 cm⁻¹, 2.0 km/s, 11 ps, 2.0%; branch 2 at q = (0, 0, 1/9), ×2, 14 cm⁻¹, 1.8 km/s, 7.0 ps, 1.3%; branch 1 at q = (1/13, 0, −1/9), ×2, 15 cm⁻¹, 2.0 km/s, 6.0 ps, 1.2%; branch 2 at q = (1/13, 0, 1/9), ×2, 17 cm⁻¹, 1.9 km/s, 6.7 ps, 1.1%; branch 1 at q = (0, 1/9, 1/9), ×2, 10 cm⁻¹, 1.6 km/s, 7.4 ps, 1.1%; branch 2 at q = (1/13, 0, 0), ×2, 12 cm⁻¹, 2.0 km/s, 5.0 ps, 1.0%; branch 1 at q = (1/13, 0, 1/9), ×2, 15 cm⁻¹, 1.7 km/s, 6.8 ps, 0.9%. The modes nearest Γ also stand for the longer waves that the mesh misses, so their shares, and those of the lowest frequencies, depend on the mesh. The four-phonon rates are sampled at random, so the lifetime and share of a mode that is scattered mostly that way can be far off.", "It would be 35% higher without four-phonon scattering, the same with one isotope of each element, and the same by relaxation times, which treat every collision as resisting the flow. Tunnelling between modes gives 63% of it, or 0.34 W/(m K), which is left out of the shares of the heat above. Our own correction for the longest sound waves, which phono3py's mesh samples poorly, gives 3% of the conductivity. In grains of 100 nm, whose walls scatter every phonon, it is 0.53 W/(m K), or 98% as much. That includes 0.34 W/(m K) of tunnelling, which was calculated again with the walls' scattering added to the modes' widths. Of the heat in those grains, tunnelling aside, half is carried below 97 cm⁻¹ and nine tenths below 487, and the lowest three branches carry 38%. With tunnelling, the conductivity within such a grain is 0.51 W/(m K) along a, 0.56 along b and 0.55 along c. Tunnelling isn't calculated again for the mean values without four-phonon scattering and with one isotope of each element, but is held at 0.34 W/(m K).", "By the fitted force constants, the lowest optical mode at Γ is 33 cm⁻¹, moving the atoms mostly along a, with 76% of its kinetic energy on Ag and 11% on F; and the lowest mode of the waves that double the cell, at q = (0, 0, 1/2), is 27 cm⁻¹, moving the atoms mostly along a, with 94% of its kinetic energy on Ag. Under 40 cm⁻¹ the fit can be off by tens of cm⁻¹, and can hide a weak instability. A mode can be low because its atoms are heavy, so these shares needn't show which atom is held most loosely.", "At 300 K its phonons are strongly damped. Heat then also shifts their frequencies, which is left out, and can change the value by a third or more.", "A separate calculation of its harmonic spectrum, by frozen waves, found no imaginary mode at its own wavevectors.", "The remaining notes are on the crystal's structure and ground state.", "Without a U, the gap in r²SCAN of a compound with moments on an open d shell can be several times too narrow."]}, "run_times": {"this_property": ["Drawing of randomly displaced supercells: 3 s on 4 vCPUs (AMD EPYC).", "r²SCAN single point, 146 runs (spin-polarised): from 14 s (54 atoms, 12 k-points) to 2.2 min (90 atoms, 12 k-points) on 16 vCPUs, summing to 2.0 h.", "PBEsol+U single point, 4 runs (18 atoms, spin-polarised): from 21 s (24 k-points, light settings) to 36 s (40 k-points) on 4 vCPUs (Intel Xeon), summing to 2.0 min.", "PBEsol+U single point (18 atoms, 160 k-points, spin-polarised): 52 s on 16 vCPUs (Intel Xeon).", "PBEsol+U search for the lowest filling of the orbitals, 2 runs (18 atoms, 12 k-points, spin-polarised, light settings): 11 to 18 s each on 4 vCPUs (Intel Xeon).", "PBEsol+U relaxation (18 atoms, 40 k-points, spin-polarised, 9 steps): 23 s on 16 vCPUs (Intel Xeon).", "PBEsol+U single point with band energies, 3 runs (18 atoms, 160 k-points, spin-polarised): from 24 s (bands at 44 k-points) to 67 s (bands at 127 k-points) on 16 vCPUs, summing to 2.0 min.", "PBEsol+U DFPT permittivity and Born charges with their ground state (18 atoms, 80 k-points, further k-points of its own for the field's response, spin-polarised): 51 s on 16 vCPUs (Intel Xeon).", "phono3py and FourPhonon, phonon Boltzmann transport with three-phonon scattering and randomly sampled four-phonon processes, after a fit of force constants to given forces (9 atoms, 1,053 three-phonon q-points): 15 min on 16 vCPUs (AMD EPYC).", "Together these used 38 vCPU-hours."]}}